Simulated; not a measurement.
{"formula": "Gd3Lu5O12", "space_group": "P1", "property": "Mössbauer parameters", "of": {"nucleus": "155Gd"}, "method": {"name": "r²SCAN", "program": "dft", "known_error": "In our tests its isomer shifts missed 17 measured ones by 0.02 mm/s on average, of a range of 0.7."}, "notes": ["The parameters are for atoms at rest. Velocities are for the γ ray of 86.5 keV. The coupling is eQVzz, for the ground level's tabulated quadrupole moment Q of +1270 mb (Stone, IAEA, INDC(NDS)-0833, 2021). A site's number counts its element's sites in the structure's order.", "The isomer shift is against a source in SmPd₃, from the density at the nucleus by a straight line that is fitted to the measured shifts of 17 sites. Thirteen of those sites are in closely related silicides, and none is in an oxide. In our tests on three metals, Vzz was 0.4 to 1.6 times the measured one.", "Spin–orbit coupling is left out, which can move the gradients at and beside Gd and Lu. In our tests it moved some heavy elements' by next to nothing, and Bi's in Bi₂Se₃ by over half.", "The gradients are those of the magnetic state, whose order, uneven filling of the orbitals or slight distortion can give a site a gradient or an asymmetry that the structure's symmetry forbids.", "Where the asymmetry is near 1, the signs and Vzz's axis say little.", "The remaining notes are on the crystal's structure and ground state.", "The gap in r²SCAN is typically 20 to 30% too narrow, by our tests.", "r²SCAN can choose the wrong magnetic order, or give one to a crystal that really has none."], "caution": "The crystal's structure or ground state is in some doubt; see the notes after the results.", "structure": {"cell": {"a": 9.098, "b": 9.115, "c": 9.116, "alpha": 109.52, "beta": 109.33, "gamma": 109.41}, "sites": [["Gd", "1a", 0, 0, 0], ["Gd", "1a", 0.0313, 0.7494, 0.2179], ["Gd", "1a", 0.2206, 0.9673, 0.6893], ["Gd", "1a", 0.2862, 0.4665, 0.2518], ["Gd", "1a", 0.5037, 0.9358, 0.4342], ["Gd", "1a", 0.7815, 0.4645, 0.7474], ["Lu", "1a", 0.0011, 0.4966, 0.5013], ["Lu", "1a", 0.2484, 0.2198, 0.4715], ["Lu", "1a", 0.2532, 0.7133, 0.9652], ["Lu", "1a", 0.4674, 0.6823, 0.7198], ["Lu", "1a", 0.5001, 0.4344, 0.9355], ["Lu", "1a", 0.5384, 0.2518, 0.2183], ["Lu", "1a", 0.716, 0.9679, 0.1826], ["Lu", "1a", 0.7508, 0.2173, 0.9698], ["Lu", "1a", 0.752, 0.7155, 0.4651], ["Lu", "1a", 0.9672, 0.1825, 0.7156], ["O", "1a", 0.0183, 0.2596, 0.995], ["O", "1a", 0.0181, 0.748, 0.9544], ["O", "1a", 0.0257, 0.4424, 0.7257], ["O", "1a", 0.2074, 0.4446, 0.4617], ["O", "1a", 0.2205, 0.2338, 0.7126], ["O", "1a", 0.2423, 0.6753, 0.1914], ["O", "1a", 0.2627, 0.7529, 0.7403], ["O", "1a", 0.2912, 0.2068, 0.237], ["O", "1a", 0.2944, 0.9968, 0.4805], ["O", "1a", 0.479, 0.9873, 0.1967], ["O", "1a", 0.4859, 0.1791, 0.9426], ["O", "1a", 0.4931, 0.6846, 0.9814], ["O", "1a", 0.5153, 0.4553, 0.696], ["O", "1a", 0.5196, 0.4908, 0.1973], ["O", "1a", 0.5303, 0.7273, 0.5177], ["O", "1a", 0.7104, 0.9461, 0.9248], ["O", "1a", 0.7131, 0.1831, 0.7032], ["O", "1a", 0.7398, 0.4769, 0.4938], ["O", "1a", 0.7667, 0.9564, 0.4331], ["O", "1a", 0.776, 0.4831, 0.0091], ["O", "1a", 0.7975, 0.2502, 0.2403], ["O", "1a", 0.9786, 0.6995, 0.4275], ["O", "1a", 0.979, 0.9849, 0.2443], ["O", "1a", 0.9814, 0.9431, 0.7308]], "relaxed_in": "r²SCAN", "starting_structure": "a guess, made by putting other elements into another crystal's structure, and relaxing or resizing it with learned potentials"}, "values": {"sites": {"Gd1": {"isomer_shift_mm_per_s": 0.48, "quadrupole_coupling_mm_per_s": -7.45, "Vzz_1e21_V_per_m2": -16.9, "asymmetry": 0.74, "Vzz_axis": "at 45° to its shortest bond (to O)"}, "Gd2": {"isomer_shift_mm_per_s": 0.48, "quadrupole_coupling_mm_per_s": -5.93, "Vzz_1e21_V_per_m2": -13.5, "asymmetry": 0.83, "Vzz_axis": "at 47° to its shortest bond (to O)"}, "Gd3": {"isomer_shift_mm_per_s": 0.47, "quadrupole_coupling_mm_per_s": -6.86, "Vzz_1e21_V_per_m2": -15.6, "asymmetry": 0.6, "Vzz_axis": "at 44° to its shortest bond (to O)"}, "Gd4": {"isomer_shift_mm_per_s": 0.47, "quadrupole_coupling_mm_per_s": -5.57, "Vzz_1e21_V_per_m2": -12.6, "asymmetry": 0.79, "Vzz_axis": "at 43° to its shortest bond (to O)"}, "Gd5": {"isomer_shift_mm_per_s": 0.48, "quadrupole_coupling_mm_per_s": -7.59, "Vzz_1e21_V_per_m2": -17.2, "asymmetry": 0.73, "Vzz_axis": "at 41° to its shortest bond (to O)"}, "Gd6": {"isomer_shift_mm_per_s": 0.47, "quadrupole_coupling_mm_per_s": -6.8, "Vzz_1e21_V_per_m2": -15.5, "asymmetry": 0.6, "Vzz_axis": "at 44° to its shortest bond (to O)"}}, "mean_isomer_shift_mm_per_s": 0.47}, "ground_state": {"method": "r²SCAN", "program": "dft", "energy_above_hull_meV_per_atom": 9, "magnetic_order": "ferrimagnetic", "kind_of_order_is_decided_in_this_method": false}, "notes_on_the_results": {"notes": ["No hyperfine field is given, since in our tests at Eu and Gd its contact part was 3 to 8 times the whole measured field.", "The remaining notes are on the crystal's structure and ground state.", "The magnetic order is undecided, since the lowest states are too close to rank with confidence.", "The gap depends on the order: in r²SCAN and on the same k-points, another state, with opposed spins and no net moment, has a gap that is 0.05 eV wider."]}, "run_times": {"this_property": ["r²SCAN single point with electric field gradients (40 atoms, 4×4×4 k-mesh, spin-polarised): 8.4 min on 16 vCPUs (AMD EPYC)."]}}